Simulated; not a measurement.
{"reaction": "GaBr3(AsH3) → GaBr3 + AsH3", "what": "Loss of AsH3 from (arsine)tribromogallium as a neutral molecule, in the gas", "ligands": {"AsH3": "arsine"}, "about": "Each species is calculated as one uncharged molecule in vacuum, in its lowest form found, whatever its form in a real solid, liquid or vapour. Molecules are chosen to fill series, and some have never been made.", "series": ["Loss of AsH3 from MBr3(AsH3) as a neutral molecule, in the gas", "Loss of L from GaBr3L as a neutral molecule, in the gas", "Loss of AsH3 from Ga(AsH3)Z3 as a neutral molecule, in the gas"], "method": {"program": "The DFT code, in Gaussian basis sets, with all electrons and scalar relativity (X2C).", "structures": "Shapes, conformers and spins were searched with the learned potential OrbMol-v2. The lowest few of each spin were then relaxed in PBE0-D3(BJ), which also gave the harmonic vibrations. That used x2c-TZVPPall on C and H, and the energies' basis on other atoms.", "energies": "Single points on those structures, each with a search for lower electronic states, in x2c-TZVPPall (quadruple zeta from K on) with added diffuse functions, and with no counterpoise correction. Open shells are unrestricted, and so is a singlet where that lowers it. Each species has the spin that is lowest in ωB97M-V, which is the main method. ωB97M(2) is a double hybrid.", "CCSD(T)": "On restricted Hartree–Fock orbitals, in x2c-TZVPPall, plus MP2's change on going to x2c-QZVPPall with added diffuse functions. Hf to Hg instead have cc-pwCVTZ-PP and cc-pwCVQZ-PP, with core potentials. The valence is correlated, with any shells just under it, and the rest is frozen. It isn't extrapolated to a complete basis.", "thermal_terms": "An ideal gas at 1 bar, of rigid rotors with PBE0-D3(BJ)'s unscaled harmonic vibrations. The entropy of modes under about 100 cm⁻¹ is damped by Grimme's formula. Only one conformer counts, so entropies and free energies of floppy molecules are rough. All the methods share these terms, and the spin–orbit shift.", "charges_and_bond_orders": "Intrinsic charges and spin populations come from the DFT code's own form of intrinsic atomic orbitals, and bond orders are Wiberg–Mayer indices in similar orbitals.", "spin_orbit_coupling": "Only degenerate radicals' first-order lowering is counted, from their PBE0 orbitals, or for a free atom from the DFT code's built-in PBE atom."}, "check_against_measurements": "On 25 measured binding enthalpies of neutral ligands (mostly CO on transition metals, and amines and ethers on group 13), ωB97M-V is off by a mean of 13 kJ/mol (12%), and misses the marks that were set beforehand. Its changes between like molecules are 52% off, and 23 of the 27 clear ones have the right sign. The other methods' mean errors are PBE0-D3(BJ) 14% (a miss), r²SCAN-D4 17% (a miss), ωB97M(2) 27% (a miss), CCSD(T) 9.9% on 18. CCSD(T)'s leaves out 2 cases with a free Cu atom or opposed spins, withheld by a rule made after this check showed that such values can be far off.", "check_of_the_search": "Of 139 random reactions that were searched again, with 2.5 times the effort and other random starts, 0 of 263 species and 2 of 32 saddles came out over 4 kJ/mol lower. The largest fall in a barrier was 41 kJ/mol (13%). The reaction enthalpies moved by a mean of 0.1 kJ/mol (0.04%). That leaves out 1 whose repeat hadn't ended.", "products_less_reactants": {"enthalpy_at_298_K_kJ_per_mol": {"ωB97M-V": 44.6, "PBE0-D3(BJ)": 52.6, "r²SCAN-D4": 46.9, "ωB97M(2)": 48.9, "CCSD(T)": 46.5}, "agreement": "The 5 values agree on its sign. They span 8 kJ/mol, or 18% of ωB97M-V's.", "its_parts_kJ_per_mol": {"ωB97M-V electronic energy": 51.7, "spin–orbit shift": 0.0, "PBE0-D3(BJ) zero-point energy": -6.4, "heating to 298 K": -0.6}, "PBE0-D3(BJ)_entropy_at_298_K_J_per_mol_K": 139, "ωB97M-V_Gibbs_energy_at_1_bar_kJ_per_mol": {"298 K": 3, "500 K": -27, "700 K": -57}, "D3(BJ)_dispersion's_part_of_PBE0's_value_kJ_per_mol": 13.4}, "the_broken_bond_in_PBE0-D3(BJ)": {"ligand": "AsH3", "distances_Å": {"Ga–As": 2.591}, "bond_order": 0.53, "relaxed_force_constant_N_per_m": 53, "ligand's_intrinsic_charge_e": 0.35, "ligand's_Bader_charge_e": 0.2, "electronic_energy_to_part_the_unrelaxed_fragments_kJ_per_mol": 89, "their_relaxation_afterwards_kJ_per_mol": {"the rest": -20, "the ligand": -10}}, "ceilings_on_the_rate": {"method": "A rough ceiling, as no path was searched: the equilibrium constant, times the rate at which the two products would rejoin if every collision of hard spheres 5 Å across did so, and at most kT/h. A barrier to rejoining, a change of spin or the need to line up makes the real rate lower, perhaps by powers of ten. It's the forward rate alone, in the high-pressure limit, so a small molecule at a reactor's pressure can be far slower, and a surface far faster. The rates aren't checked against measurements, and an error of 10 kJ/mol changes one 8-fold at 300 °C. The methods share their entropies, whose error can be tenfold too, and isn't in the spread.", "200 °C": {"log10_of_the_rate_per_s": {"ωB97M-V": 12.2, "PBE0-D3(BJ)": 11.3, "r²SCAN-D4": 12.0, "ωB97M(2)": 11.7, "CCSD(T)": 12.0}, "spread_across_methods_in_powers_of_ten": 0.9, "in_ωB97M-V": {"set_by": "the products' parting", "ΔH_kJ_per_mol": 42, "log10_of_the_prefactor_of_exp(−ΔH/RT)_per_s": 16.9}}, "300 °C": {"log10_of_the_rate_per_s": {"ωB97M-V": 13.1, "PBE0-D3(BJ)": 12.4, "r²SCAN-D4": 12.9, "ωB97M(2)": 12.7, "CCSD(T)": 12.9}, "spread_across_methods_in_powers_of_ten": 0.7, "at the cap that kT/h sets": ["ωB97M-V"]}, "400 °C": {"log10_of_the_rate_per_s": {"ωB97M-V": 13.1, "PBE0-D3(BJ)": 13.1, "r²SCAN-D4": 13.1, "ωB97M(2)": 13.1, "CCSD(T)": 13.1}, "spread_across_methods_in_powers_of_ten": 0.1, "at the cap that kT/h sets": ["ωB97M-V", "r²SCAN-D4", "ωB97M(2)", "CCSD(T)"]}}, "species": [{"species": "GaBr3(AsH3)", "name": "(arsine)tribromogallium", "formula": "H3AsBr3Ga", "spin": "singlet", "starts_relaxed": {"by the learned potential": 32, "by DFT, until clearly higher": 4}, "in_PBE0-D3(BJ)": {"bonds_to_the_centre": [{"ligand": "Br", "count": 3, "distances_Å": {"Ga–Br": 2.291}, "bond_order": 0.93, "relaxed_force_constant_N_per_m": 183, "ligand's_intrinsic_charge_e": -0.27}, {"ligand": "AsH3", "count": 1, "distances_Å": {"Ga–As": 2.591}, "bond_order": 0.53, "relaxed_force_constant_N_per_m": 53, "ligand's_intrinsic_charge_e": 0.35}], "angles_degrees": {"As–Ga–Br": [99, 100], "Br–Ga–Br": [117]}, "centre's_charge_e": {"intrinsic": 0.47, "Bader": 1.38}, "dipole_moment_D": 5.08, "highest_filled_level_eV": -8.07, "orbital_gap_eV": 6.3, "zero_point_energy_kJ_per_mol": 70.9, "entropy_at_298_K_J_per_mol_K": 439, "strongest_harmonic_infrared_bands_[cm⁻¹,km/mol]": [[308, 46], [336, 65], [880, 110], [2276, 60], [2305, 44]], "atoms_Å": "Ga 0.000 0.000 0.000; Br -0.473 -1.734 -1.420; Br 1.942 -0.134 1.209; Br -1.774 1.068 0.980; As 0.698 1.801 -1.726; H -0.301 2.230 -2.760; H 1.864 1.510 -2.623; H 1.114 3.149 -1.219"}}, {"species": "GaBr3", "name": "gallium tribromide", "formula": "Br3Ga", "spin": "singlet", "starts_relaxed": {"by the learned potential": 16, "by DFT, until clearly higher": 3}, "in_PBE0-D3(BJ)": {"bonds_to_the_centre": [{"ligand": "Br", "count": 3, "distances_Å": {"Ga–Br": 2.251}, "bond_order": 1.05, "relaxed_force_constant_N_per_m": 221, "ligand's_intrinsic_charge_e": -0.2}], "angles_degrees": {"Br–Ga–Br": [120]}, "centre's_charge_e": {"intrinsic": 0.61, "Bader": 1.4}, "dipole_moment_D": 0.0, "highest_filled_level_eV": -8.67, "orbital_gap_eV": 6.29, "zero_point_energy_kJ_per_mol": 7.2, "entropy_at_298_K_J_per_mol_K": 355, "strongest_harmonic_infrared_bands_[cm⁻¹,km/mol]": [[111, 4], [349, 129]], "atoms_Å": "Ga 0.000 0.000 0.000; Br 0.598 -1.378 -1.676; Br -0.030 2.226 -0.329; Br -0.569 -0.849 2.005"}}, {"species": "AsH3", "name": "arsine", "formula": "H3As", "smiles": "[AsH3]", "spin": "singlet"}], "run_times": ["search over shapes, conformers and spins, with the learned potential OrbMol-v2, 3 runs (4 to 8 atoms): 18 to 54 s each on 4 vCPUs (AMD EPYC, Intel Xeon).", "PBE0-D3(BJ) relaxations and vibrations, in the DFT code (8 atoms): 649 s on 8 vCPUs (AMD EPYC).", "single points in four functionals, with PBE0's charges and bond orders, in the DFT code (8 atoms): 103 s on 8 vCPUs (AMD EPYC).", "PBE0-D3(BJ) relaxations and vibrations, in the DFT code, 2 runs (4 atoms): 25 to 244 s each on 4 vCPUs (AMD EPYC).", "single points in four functionals, with PBE0's charges and bond orders, in the DFT code, 2 runs (4 atoms): 11 to 42 s each on 4 vCPUs (AMD EPYC).", "CCSD(T) in a triple-zeta basis, and MP2 in a quadruple-zeta one, in the DFT code, 2 runs (4 to 8 atoms): 26 to 149 s each on 16 vCPUs (AMD EPYC).", "CCSD(T) in a triple-zeta basis, and MP2 in a quadruple-zeta one, in the DFT code (4 atoms): 5 s on 4 vCPUs (AMD EPYC).", "PBE0-D3(BJ) single points of the two unrelaxed fragments, in the DFT code (4 atoms): 15 s on 4 vCPUs (AMD EPYC)."]}